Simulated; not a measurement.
{"formula": "Y3Cu3Sb4", "space_group": "I-43d", "property": "point defect", "of": {"defect": "C on Sb's site"}, "method": {"name": "HSE06 supercell at one k-point, with the atoms held where r²SCAN left them after a search in PBEsol, and corrected for its size", "program": "VASP 6.6.1, with our DFT code for the band gap and the permittivities, our DFT code for the step to the valence-band top, and pydefect 0.10.1 for the correction", "known_error": "Only two deep acceptors' levels were checked, which were 0.06 and 0.13 eV deeper than measured. Any check of this hybrid's levels against measurement, here or in the notes, used r²SCAN's step from the supercell's highest filled level to the valence-band top. None was repeated with the hybrid's own step, which is used here. That step is calculated in our DFT code, and is taken to be the same in VASP."}, "notes": ["Only the nearest neighbours are listed, so longer bonds may be left out."], "caution": "Some of these results are doubtful; see the notes after them.", "structure": {"cell": {"a": 9.569}, "sites": [["Y", "12a", 0.375, 0, 0.25], ["Cu", "12b", 0.875, 0, 0.25], ["Sb", "16c", 0.0782, 0.0782, 0.0782]], "relaxed_in": "r²SCAN", "starting_structure": "a calculated one from the Materials Project"}, "values": {"host_band_gap_eV": 0.63, "stable_charges": [0, -1], "transition_levels": [{"charges": "0/-1", "above_valence_band_eV": null, "below_conduction_band_eV": null}]}, "ground_state": {"method": "r²SCAN", "program": "our DFT code", "energy_above_hull_meV_per_atom": 8, "magnetic_order": "none"}, "notes_on_the_results": {"notes": ["Charges from +1 to −1 were calculated, in a supercell of 60 atoms whose images lie 9.6 Å apart. There, at one mean-value k-point, away from Γ, VASP relaxed ten defect structures with PBEsol, and then, with r²SCAN, the best at each charge that the defect held. A relaxation stops, often at its first step in the second functional, once it is predicted to gain under 4 meV more in the first or 8 meV in the second, and that gain is counted. One that runs out of steps may have up to 50 meV left. The size correction (after Kumagai and Oba) uses a static permittivity of 28, from our DFT code's perturbation theory with r²SCAN. That functional gives this crystal a direct gap of only 0.48 eV, so the permittivity is a rough one, from a coarse k-mesh that avoids the points of high symmetry.", "VASP then ran HSE06 on three of the defect's structures and on the perfect cell, with the atoms held. Those are the states that were stable in r²SCAN or might become so, and the hybrid hasn't tested any other charge. The valence-band top is the perfect cell's highest level, moved by HSE06's own step from its k-point to the true top, and the gap of 0.6 eV is HSE06's by our DFT code. These values leave out spin–orbit coupling, which narrows the ground state's gap by 0.09 eV. The step from the perfect cell's highest filled level to the valence-band top is 0.20 eV, by two HSE06 runs in our DFT code on r²SCAN's structures: the perfect supercell at its one k-point, and the crystal's own cell on a k-mesh. Having only one k-point shifts that level, usually downwards through the exact exchange, and counting the step from it cancels that error.", "A carrier that is widely spread in r²SCAN isn't shown to be localised in the hybrid. In so small a cell its exchange with itself and the size correction then make its level too deep, so that isn't settled. In our tests such acceptors came out 0.15 to 0.35 eV deeper than measured.", "As the Fermi level rises through the gap, the defect's charge goes from 0 to −1. (0/−1) isn't settled, and came out 0.28 eV above the valence-band top and 0.35 eV below the conduction-band bottom. No positive state was found to be stable in the gap (though the crossing (+1/0) lies only 0.22 eV inside the valence band).", "Counting from the valence-band top, the study from r²SCAN's energies, in the same gap, has (0/−1) at 0.18 eV.", "At a charge of −1, it has 3 Cu at 1.95 to 2.18 Å and 3 Y at 2.49 to 2.66 Å, where Sb had 3 Cu at 2.65 Å and 6 Y at 3.26 to 3.37 Å (of which 3 Y are now 4.02 to 4.31 Å away), and lies 0.9 Å off the site, and one Cu atom has moved 1.1 Å towards the defect's site. At a charge of 0, with one unpaired electron and 43% of the atoms' spin on one C, it has 3 Cu at 2.10 to 2.17 Å and 3 Y at 2.62 to 2.69 Å, where Sb had 3 Cu at 2.65 Å and 6 Y at 3.26 to 3.37 Å (of which 3 Y are now 4.13 to 4.18 Å away), and lies 0.9 Å off the site.", "The remaining notes are on the crystal's structure and ground state.", "In r²SCAN, a gap as narrow as this crystal's is often half the real one, or less."]}, "run_times": {"this_property": ["Our DFT code, r²SCAN single point (20 atoms, 3×3×3 k-mesh): 8 s on 4 vCPUs (Intel Xeon 6975P-C).", "Our DFT code, HSE06 single point with band energies (20 atoms, 32 k-points, bands at 1 k-point): 2.5 min on 16 vCPUs (AMD EPYC).", "Our DFT code, r²SCAN single point with band energies (20 atoms, 4×4×4 k-mesh, bands at 4 k-points): 22 s on 4 vCPUs (AMD EPYC).", "Our DFT code, r²SCAN DFPT permittivity and Born charges with their ground state (20 atoms, 3×3×3 k-mesh): 4.9 min on 16 vCPUs (AMD EPYC).", "Our DFT code, r²SCAN DFPT Γ-point phonons with their ground state (20 atoms, 3×3×3 k-mesh): 21 min on 16 vCPUs (AMD EPYC).", "pydefect, finite-size charge corrections, 10 runs: 2 to 4 s each on 4 vCPUs, summing to 26 s.", "Our DFT code, HSE06 single point of the perfect supercell for the step to the valence-band top (60 atoms, 1 k-point): 20 s on 16 vCPUs (Intel Xeon).", "Our DFT code, HSE06 single point with band edges for the step to the valence-band top (20 atoms, 64 k-points): 42 s on 16 vCPUs (Intel Xeon).", "Its runs, timed or not, include those on the perfect crystal, and the semilocal search for the defect's structures."]}}